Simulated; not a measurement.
{"film": "amorphous InGaZnO₄ of low density (4.75 g/cm³)", "defect": "one added H", "method": "Plane-wave PAW DFT in VASP 6.6.1, with the potentials In_d, Ga_d_GW, Zn, O and H, at 450 eV, in a periodic amorphous cell of about 72 metal atoms, made self-consistent at the one k-point (¼, ¼, ¼). Each run begins with a rough one in PBEsol, which in a charged cell gives a BRMIX warning, as it starts from neutral atoms. Every run is a single point at a structure that r²SCAN relaxed in our DFT code, in a cell that a learned potential had quenched. A defect's structure is a minimum from a search about one site. It needn't be the lowest there, nor its charge the stable one. The cell has one defect for about 100 O, and a uniform background cancels any charge. Its O are matched to the perfect film's by the least movement, which also names any vacant site, and a distance from the defect is from the nearest of that site and its H. r²SCAN and LAK are meta-GGAs, and HSE06 is a screened hybrid. A quadrupole coupling, as NMR sees it, is C_Q = eQV_zz/h, where V_zz is the largest principal value in size of the electric field gradient at the nucleus, with the atoms at rest and no spin. η is that tensor's asymmetry, from 0 to 1, and near 1 the sign of C_Q means little. Q is 2.85783 for ²H, −25.58 for ¹⁷O, 772 for ¹¹⁵In, 107 for ⁷¹Ga and 122 for ⁶⁷Zn, in mb (Pyykkö, Mol. Phys. 116, 1328, 2018), the last good to 8%. The cores are frozen, so their polarisation is left out. The atoms described are any H, any hydroxyl's O, the nearest metal to any H on metal and, where electrons are trapped, the nearby metal or pair of metals whose spheres gain most s electrons in r²SCAN. Beside an H, those must also match the metals that hold the electrons in our DFT code. If that leaves no O or no metal, the most changed one is added, which is that within 4 Å whose 1s level the defect moves most, up or down. In, Ga and Zn count as bonded to O within 2.65, 2.35 and 2.5 Å, and to H within 2.45, 2.2 and 2.25, and H to O within 1.3.", "film's_making": "The film is modelled by 8 cubic, periodic and stoichiometric cells of 168 atoms, with no surface and no hydrogen of their own. A learned potential cooled each from a melt, at 10 K/ps from 1,900 to 700 K, in a swollen box that it then released, which left it less dense, with wider voids. r²SCAN relaxed the cells to zero pressure, though a cube keeps a shear stress of about 1 GPa, and aged them: it put a vacancy (neutral, and +2) or a proton at each O, or a hydride beside each metal atom, relaxed, undid that and relaxed again, and kept any form that was over 0.04 eV lower with no O–O or metal–metal bond. A wider search can still find lower ones. A sputtered or ALD film isn't made so, and its structure may differ.", "known_errors": "Against PySCF's r²SCAN with all electrons in 11 small molecules, the gradients at In, Ga and Zn were on average 10 to 12% too small with the usual potentials, and 2 to 4% with semicore ones, which free the next s and p shells. With either they were about 4% too small at O, and 3% too large at H. In four cells of amorphous InGaZnO₄, semicore potentials raised In's by 10%, Ga's by 9% and Zn's by 4%. No value here is corrected for that. In five defects' cells with the usual potentials, a cutoff of 600 eV or four k-points moved an element's in r²SCAN by under 1% on average. No larger cell was tried, and no second code has repeated a film.", "lab_check": "Against seven measured couplings of Zn, Ga and O in crystalline oxides and hydroxides, r²SCAN's median miss was 20%, which misses our bar of 15%, LAK's 20% and HSE06's 18%. r²SCAN's were 20 to 26% too small at three Ga, 43% at the one Zn, and up to 17% too large at three O. With semicore potentials, which we tried afterwards, its median miss was 18%. We found none at In or H, or in a film.", "series": "Quadrupole couplings: added H atoms in amorphous InGaZnO₄ of low density (4.75 g/cm³)", "cell": {"name": "cell 5, site 150", "atoms_with_no_defect": "In24 Ga24 Zn24 O96", "side_Å": 13.77, "film's_density_g/cm³": 4.75}, "charge": "+1", "hydrogen_is": "a hydroxyl", "atoms_within_4_Å_of_the_defect_or_described_below,_by_their_numbers_in_this_cell,_xyz_in_Å": "H 168: 0.00 0.00 0.00; O 165: -0.48 0.61 0.61; O 150: 0.88 -1.32 -0.87; Ga 34: -1.10 -0.56 2.04; Ga 28: 0.47 -0.52 -2.50; Zn 61: 1.03 1.41 2.01; O 86: -0.41 -2.19 1.67; Zn 53: -1.63 2.37 -0.01; O 135: 1.25 1.13 -2.42; O 78: -1.30 -0.52 -2.83; In 23: 0.46 -3.16 0.05; O 121: -0.02 0.36 3.25; O 124: 2.76 0.55 2.06; O 81: -0.09 3.49 -0.97; In 17: 2.93 -1.78 -1.36; O 76: -3.00 1.83 -1.23; O 123: 2.86 2.45 -0.34; Ga 45: -2.44 0.98 -2.73; Ga 27: 3.68 0.93 0.51; O 73: -2.06 2.68 1.84; Zn 57: 0.20 2.66 -2.82; O 97: 0.93 3.35 1.74; O 140: -2.80 -0.84 2.65; O 158: 3.86 -0.03 -1.00; Ga 44: 1.50 3.70 0.02", "about_this_form": ["The perfect film here is a lower form of the cell, to which the search for this defect led."], "nuclei": [{"nucleus": "²H of atom 168", "is": "a hydroxyl's H", "neighbours_(and_how_many_O_each_metal_has)": "nearest O at 0.989 and 1.81 Å; its O has Ga at 1.94 Å (4 O), Zn at 2.19 Å (4 O), Zn at 2.21 Å (4 O)", "C_Q_MHz": {"r²SCAN": 0.225, "LAK": 0.224, "HSE06": 0.226}, "η": {"r²SCAN": 0.05, "LAK": 0.05, "HSE06": 0.05}}, {"nucleus": "¹⁷O of atom 165", "is": "a hydroxyl's O", "neighbours_(and_how_many_O_each_metal_has)": "Ga at 1.94 Å (4 O), Zn at 2.19 Å (4 O), Zn at 2.21 Å (4 O); H at 0.989 Å", "from_the_defect_Å": 0.99, "in_the_perfect_film": "Ga at 1.85 Å (4 O), Zn at 1.94 Å (4 O), Zn at 2.00 Å (4 O)", "moved_from_there_Å": 0.08, "in_the_perfect_film_in_r²SCAN": {"C_Q_MHz": 4.8, "η": 0.63}, "C_Q_MHz": {"r²SCAN": -4.47, "LAK": -4.62, "HSE06": -4.56}, "η": {"r²SCAN": 0.81, "LAK": 0.72, "HSE06": 0.82}}, {"nucleus": "⁷¹Ga of atom 34", "is": "the most changed metal within 4 Å", "neighbours": "O at 1.81, 1.83, 1.86 and 1.94 Å; nearest metal Zn at 2.90 Å", "from_the_defect_Å": 2.38, "in_the_perfect_film": "O at 1.82, 1.85, 1.86 and 1.90 Å; nearest metal Zn at 2.75 Å", "moved_from_there_Å": 0.16, "in_the_perfect_film_in_r²SCAN": {"C_Q_MHz": 15.4, "η": 0.96}, "C_Q_MHz": {"r²SCAN": 20.8, "LAK": 20.9, "HSE06": 21.5}, "η": {"r²SCAN": 0.22, "LAK": 0.2, "HSE06": 0.22}}], "other_atoms_within_4_Å": {"columns": "the atom (and its neighbours), its distance from the defect in Å, C_Q in MHz in the perfect film in r²SCAN, the same here in r²SCAN, LAK and HSE06, and η here in r²SCAN", "rows": ["O 150 (In2Ga) 1.81 4.09 2.70 2.41 2.93 0.93", "Ga 28 (4 O) 2.59 21.0 14.9 14.9 15.5 0.87", "Zn 61 (4 O) 2.66 19.3 31.5 32.0 31.8 0.20", "O 86 (In2Ga) 2.79 4.87 5.10 4.60 5.40 0.40", "Zn 53 (4 O) 2.88 29.9 -25.7 -26.0 -26.8 0.69", "O 135 (GaZn2) 2.95 5.35 5.33 4.97 5.49 0.56", "O 78 (Ga2Zn) 3.16 5.33 5.21 4.84 5.33 0.57", "In 23 (5 O) 3.20 -162 125 124 129 0.70", "O 121 (GaZn3) 3.27 -1.67 -2.15 -2.05 -2.23 0.44", "O 124 (InGaZn) 3.49 4.45 4.21 3.90 4.35 0.18", "O 81 (Ga2Zn2) 3.62 -2.56 -2.37 -2.30 -2.45 0.97", "In 17 (5 O) 3.69 307 -278 -273 -294 0.92", "O 76 (GaZn2) 3.72 5.69 5.71 5.28 5.86 0.10", "O 123 (Ga2Zn2) 3.78 -3.06 -3.09 -2.92 -3.25 0.20", "Ga 45 (4 O) 3.79 -17.2 17.7 17.7 18.4 0.95", "Ga 27 (4 O) 3.83 23.6 23.6 23.6 24.6 0.84", "O 73 (GaZn2) 3.84 -4.09 3.90 3.71 4.00 0.83", "Zn 57 (4 O) 3.88 9.5 14.9 15.1 15.7 0.45", "O 97 (Ga2Zn) 3.89 3.03 3.42 3.25 3.52 0.59", "O 140 (Ga3) 3.94 5.63 5.48 5.11 5.62 0.54", "O 158 (InGaZn) 3.99 4.48 4.47 4.21 4.56 0.89", "Ga 44 (4 O) 3.99 15.3 13.6 13.6 14.1 0.98"]}, "run_times": ["r²SCAN ground state, with core levels and field gradients, in VASP, 2 runs (168 to 169 atoms): 750 to 872 s each on 16 vCPUs (AMD EPYC).", "LAK ground state, with core levels and field gradients, in VASP (169 atoms): 1,114 s on 16 vCPUs (AMD EPYC).", "HSE06 ground state, with core levels and field gradients, in VASP (169 atoms): 3,730 s on 16 vCPUs (AMD EPYC)."]}